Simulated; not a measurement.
{"formula": "KLaCdO3", "space_group": "P2_1/m", "property": "effective masses", "method": {"name": "r²SCAN without spin–orbit coupling or phonons, as the bare bands' conductivity masses, averaged over each edge's carriers at 300 K", "program": "The DFT code and BoltzTraP2 26.3.1", "known_error": "We have no test on bands as narrow as its holes', whose masses depend strongly on the functional, and whose real carriers often hop as small polarons, while in our tests the electrons' masses of 12 semiconductors were 8% off HSE06's."}, "notes": ["A carrier's mass is the harmonic mean over directions.", "The distance to the next band is the least at one k-point, among the states within 0.1 eV of the edge.", "Coordinates of k are in the reciprocal axes of the conventional cell.", "The remaining notes are on the crystal's structure and ground state.", "The gap in r²SCAN is typically 20 to 30% too narrow, by our tests."], "caution": "Some of these results are doubtful; see the notes after them.", "values": {"electron_mass_mₑ": 0.51, "electron_masses_by_direction_mₑ": {"along b": 0.44, "at 7° from the normal to the bc plane": 0.5, "at 7° from c": 0.62}, "electron_density_of_states_mass_mₑ": 0.5, "effective_density_of_conduction_states_at_300_K_per_cm3": 8.8e+18, "conduction_bottom_at": "Γ", "distance_to_the_next_conduction_band_eV": 1.48, "hole_mass_mₑ": 4.2, "hole_masses_by_direction_mₑ": {"at 6° from [101]": 2.8, "along b": 4.3, "at 11° from [10−1]": 8.2}, "hole_density_of_states_mass_mₑ": 12, "effective_density_of_valence_states_at_300_K_per_cm3": 1e+21, "valence_top_at": "zone-boundary point k = (0.5, 0.5, −0.5)", "distance_to_the_next_valence_band_eV": 0.0}, "structure": {"cell": {"a": 6.272, "b": 3.611, "c": 8.519, "beta": 91.3}, "sites": [["K", "2e", 0.0782, 0.25, 0.1668], ["La", "2e", 0.4213, 0.25, 0.8125], ["Cd", "2e", 0.7684, 0.25, 0.5058], ["O", "2e", 0.1018, 0.25, 0.6418], ["O", "2e", 0.4261, 0.25, 0.3473], ["O", "2e", 0.6946, 0.25, 0.0228]], "relaxed_in": "r²SCAN", "starting_structure": "a calculated one from the Alexandria database"}, "ground_state": {"method": "r²SCAN", "program": "dft", "energy_above_hull_meV_per_atom": 54, "magnetic_order": "none"}, "notes_on_the_results": {"notes": ["Two bands meet at the valence top, to within 5 meV.", "HSE06 puts the valence top at zone-boundary point k = (0, 0, 0.5), so the holes' masses may differ from these.", "A check of the slopes at some points suggests that the interpolation makes the holes about 9% too heavy."]}, "run_times": {"this_property": ["r²SCAN single point with band energies (12 atoms, 48 k-points, bands at 80 k-points): 20 s on 4 vCPUs (Intel Xeon).", "r²SCAN single point with band energies, 4 runs (12 atoms, 48 k-points): from 13 s (bands at 320 k-points) to 16 s (bands at 260 k-points) on 16 vCPUs (Intel Xeon), summing to 59 s.", "BoltzTraP2, band interpolation and Boltzmann transport (12 atoms, 5 bands, 607 irreducible k-points): 5 s on 4 vCPUs (Intel Xeon).", "Together these used 17 vCPU-minutes."]}}